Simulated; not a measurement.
{"formula": "CuAuF4", "space_group": "I4/mcm", "property": "relaxed structure and formation energy", "method": {"name": "r²SCAN", "program": "our DFT code", "known_error": "On oxides and halides in our tests, it missed measured formation enthalpies by 0.07 eV per atom and volumes by 1% on average. Its competing phases and elements may have used any of our builds. Put on one zero, their energies agreed within 0.13 meV per atom in nine of ten, but about one magnetic run in fifty ended in another state."}, "notes": ["A learned potential took the relaxation's first steps, and DFT finished it. No distortion of lower symmetry was looked for, except any that an order of spins or orbitals brings, so the crystal may be unstable against one.", "The values with spin–orbit coupling rest on a further run, with no atom moved and the spins started along c. All the others leave it out. In our tests on six compounds, our DFT code and VASP differed by 0.01 eV per atom on average in the coupling's effect on the formation energy.", "The hull is built from a list of measured and predicted phases of these elements, in the same method. Most of those were relaxed by a learned potential and then loosely by DFT, which in a few left the potential's cell as it was.", "In our tests the cohesive energies of 22 transition metals missed by 0.4 eV per atom on average, and a compound carries its elements' errors in proportion.", "The formation energy is relative to fcc Cu, fcc Au and F₂ molecules.", "Our list of phases has no other structure of this formula, so none was compared.", "Without a U, r²SCAN can turn an insulating oxide or halide with moments into a metal.", "r²SCAN can give a metal moments that are too large, or that the real one lacks, and can choose the wrong order."], "values": {"formation_energy_eV_per_atom": -1.255, "energy_above_hull_meV_per_atom": 194, "cohesive_energy_eV_per_atom": 3.06, "band_gap_eV": 0.0, "states_at_fermi_level_per_eV_per_atom": null, "unenhanced_sommerfeld_coefficient_mJ_per_K2_per_mol_of_atoms": null, "density_g_per_cm3": 7.57, "volume_Å3_per_atom": 12.29, "magnetic_order": "ferrimagnetic", "kind_of_order_is_decided_in_this_method": true, "net_moment_μB_per_formula_unit": 0.0, "formation_energy_with_spin_orbit_eV_per_atom": -1.267, "band_gap_with_spin_orbit_eV": 0.0, "states_at_fermi_level_with_spin_orbit_per_eV_per_atom": null, "dimensions_of_bonding": 3, "is_polar": false, "nearest_neighbours_Å": {"Au–F": 2.02, "Cu–F": 2.25}, "neighbours": {"Cu": "8 F at 2.25 Å", "Au": "8 F (4 at 2.02 and 4 at 2.80 Å) [AuF₄ square, angles 85 to 95°]", "F": "2 Au at 2.02 and 2.80 Å and 2 Cu at 2.25 Å"}, "shortest_distances_of_other_pairs_Å": {"Cu–Au": 3.73, "Cu–Cu": 3.74, "Au–Au": 3.74}, "lowest_mixture_of_other_formulas": [{"formula": "CuAuF5", "space_group": "P-1", "share_of_atoms": 0.778, "formation_energy_eV_per_atom": -1.47, "structure_is_from": "the Materials Project"}, {"formula": "CuF2", "space_group": "P2_1/c", "share_of_atoms": 0.167, "formation_energy_eV_per_atom": -1.833, "structure_is_from": "the Materials Project"}, {"formula": "Au", "share_of_atoms": 0.056}], "energy_above_that_mixture_meV_per_atom": 194}, "structure": {"cell": {"a": 5.292, "c": 10.538}, "sites": [["Cu", "4a", 0, 0, 0.25], ["Au", "4d", 0, 0.5, 0], ["F", "16l", 0.1834, 0.6834, 0.1409]], "relaxed_in": "r²SCAN", "before_relaxation": {"source": "a calculated one from the Open Quantum Materials Database", "space_group": "I4/mcm", "cell": {"a": 5.209, "c": 10.526}, "sites": [["Cu", "4a", 0, 0, 0.25], ["Au", "4d", 0, 0.5, 0], ["F", "16l", 0.1879, 0.6879, 0.1418]]}}, "notes_on_the_results": {"notes": ["Through its 8 F, Cu shares edges with 4 Cu and 8 Au. Through its 8 F, Au shares edges with 8 Cu and 4 Au.", "The relaxed crystal is itself among the listed phases, one built by analogy with a form of AgAuF₄.", "It has no gap, as the valence and conduction bands overlap, by at least 0.09 eV.", "With spin–orbit coupling it has no gap, as the valence and conduction bands, of both spins together, overlap by at least 0.07 eV. Without it there is none, as they overlap by at least 0.09 eV. The two overlaps come from different k-points, so a change in them needn't all be the coupling's.", "No value is given for the states at the Fermi level or the Sommerfeld coefficient, since the states vary too steeply with energy there for an average to describe them."]}, "run_times": {"relaxation_and_ground_state": ["The learned potential PET-MAD, first guess at the structure, which DFT may not use (12 atoms): 19 s on 4 vCPUs (Intel Xeon).", "Our DFT code, r²SCAN single point, 8 runs (12 atoms): from 9 s (200 k-points, light settings) to 40 s (200 k-points, spin-polarised, light settings) on 4 vCPUs, summing to 2.9 min.", "Our DFT code, r²SCAN single point, 6 runs (spin-polarised): from 9 s (24 atoms, 100 k-points, light settings) to 26 s (24 atoms, 300 k-points) on 16 vCPUs (AMD EPYC), summing to 82 s.", "Our DFT code, r²SCAN relaxation, 3 runs: from 6 s (12 atoms, 245 k-points, 6 steps) to 29 s (24 atoms, 128 k-points, spin-polarised, 5 steps) on 16 vCPUs (AMD EPYC), summing to 49 s.", "Our DFT code, r²SCAN single point with band energies, 4 runs (12 atoms, 600 k-points, spin-polarised): from 10 s (bands at 7 k-points) to 20 s (bands at 153 k-points) on 16 vCPUs (AMD EPYC), summing to 64 s.", "Our DFT code, r²SCAN single point with density of states (12 atoms, 147 k-points, 1,176-point k-mesh for the density of states, spin-polarised): 13 s on 16 vCPUs (AMD EPYC).", "Our DFT code, r²SCAN+SOC single point with density of states (12 atoms, 147 k-points, 1,176-point k-mesh for the density of states): 26 s on 16 vCPUs (AMD EPYC).", "Our DFT code, r²SCAN+SOC single point with band energies (12 atoms, 147 k-points, bands at 16 k-points): 21 s on 16 vCPUs (Intel Xeon).", "Together these used 81 vCPU-minutes."]}}